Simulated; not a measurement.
{"formula": "Pu3SeI7", "space_group": "P3m1", "property": "relaxed structure and formation energy", "method": {"name": "r²SCAN+rVV10", "program": "dft", "known_error": "On compounds of Pa to Cm in our tests, with or without rVV10, it missed over 50 measured formation enthalpies by 0.07 to 0.08 eV per atom and 147 volumes by 2.2% on average. Its competing phases and elements may have used any of our builds."}, "notes": ["A learned potential took the relaxation's first steps, and DFT finished it. No distortion of lower symmetry was looked for, except any that an order of spins or orbitals brings, so the crystal may be unstable against one.", "The values with spin–orbit coupling rest on a further run, with no atom moved and the spins started along c. All the others leave it out. With Pa to Cm we haven't tested the coupling's effect on the formation energy against measurement, and it can differ much between functionals and between programs.", "In our tests the cohesive energies of Th to Cm missed by up to 1 eV per atom.", "The density takes Pu's mass number as 244.", "A label such as I1 counts that element's sites, in the structure's order.", "Our list of phases has no other structure of this formula, so none was compared.", "A partly filled 5f shell has several states in r²SCAN, and a calculation can end in one that is up to 0.1 eV per atom above the lowest, with another gap and another ranking of the magnetic orders.", "The moments on plutonium are the spins alone, without the orbital moment, which opposes the spin and is usually as large or larger. The real moments on plutonium, and their order, may be quite different, or they may vanish. With five 5f electrons plutonium's real moment is about 1 μB at most, and with six it is zero, so a larger spin here doesn't mean a larger real moment.", "Plutonium has no stable isotope, so this crystal is radioactive.", "With spin–orbit coupling a gap in r²SCAN+rVV10 is usually too narrow, so it needn't be nearer the real one than the gap without.", "r²SCAN+rVV10 can choose the wrong magnetic order, or give one to a crystal that really has none."], "caution": "Some of these results are doubtful; see the notes after them.", "values": {"formation_energy_eV_per_atom": -1.455, "energy_above_hull_meV_per_atom": 45, "cohesive_energy_eV_per_atom": 3.64, "band_gap_eV": 0.86, "gap_is_direct": false, "least_direct_gap_eV": 0.87, "density_g_per_cm3": 6.11, "volume_Å3_per_atom": 42.01, "magnetic_order": "ferromagnetic", "kind_of_order_is_decided_in_this_method": false, "net_moment_μB_per_formula_unit": 15.0, "formation_energy_with_spin_orbit_eV_per_atom": -1.417, "band_gap_with_spin_orbit_eV": 0.71, "dimensions_of_bonding": 2, "is_polar": true, "nearest_neighbours_Å": {"Pu–Se": 2.83, "Pu–I": 3.09}, "neighbours": {"Pu": "1 Se at 2.83 Å and 5 I (2 at 3.09, 2 at 3.10 and 1 at 3.22 Å) [PuSeI₅ octahedron, angles 87 to 96°]", "Se": "3 Pu at 2.83 Å", "I1": "3 Pu at 3.22 Å", "I2": "2 Pu at 3.10 Å (95° apart)", "I3": "2 Pu at 3.09 Å (86° apart)"}, "lowest_mixture_of_other_formulas": [{"formula": "PuI3", "space_group": "Cmcm", "share_of_atoms": 0.849, "formation_energy_eV_per_atom": -1.423, "structure_is_from": "the Materials Project"}, {"formula": "Pu2Se3", "space_group": "Pnma", "share_of_atoms": 0.151, "formation_energy_eV_per_atom": -1.929, "structure_is_from": "the Materials Project"}], "energy_above_that_mixture_meV_per_atom": 45}, "structure": {"cell": {"a": 8.822, "c": 6.857}, "sites": [["Pu", "3d", 0.1599, 0.8401, 0], ["Se", "1a", 0, 0, 0.2073], ["I", "1b", "1/3", "2/3", 0.7323], ["I", "3d", 0.5, 0.5, 0.2472], ["I", "3d", 0.8346, 0.1654, 0.7313]], "relaxed_in": "r²SCAN+rVV10", "before_relaxation": {"source": "a calculated one from the Alexandria database", "space_group": "P3m1", "cell": {"a": 8.869, "c": 7.384}, "sites": [["Pu", "3d", 0.1607, 0.8393, 0], ["Se", "1a", 0, 0, 0.1846], ["I", "1b", "1/3", "2/3", 0.7535], ["I", "3d", 0.4971, 0.5029, 0.2325], ["I", "3d", 0.8349, 0.1651, 0.7541]]}}, "notes_on_the_results": {"notes": ["The hull is built from a list of measured and predicted phases of these elements, in the same method. Most of those were relaxed by a learned potential and then loosely by DFT, which in a few left the potential's cell as it was. Where a further search of such a phase's structure and magnetic order ended lower and lowers the hull, that result counts.", "Another state ties with parallel spins, which are shown by convention.", "Through its 1 Se and 5 I, Pu shares edges with 4 Pu.", "The strongest bonds, judged by their lengths, form layers, and the shortest contact between those is I–I at 4.19 Å.", "The formation energy is relative to distorted δ-Pu (not its usual form, antiferromagnetic in r²SCAN+rVV10, unlike the real metal), trigonal Se and solid I₂.", "The magnetic order is undecided, since the lowest states are too close to rank with confidence.", "The band gap is indirect, from A to H. Both edges of the gap belong to the majority spin. The least direct gap within one spin lies at L. r²SCAN puts the filled 5f levels of plutonium too high and the empty ones too low, so the real gap may be much wider than r²SCAN's, as it was by 1.5 to 2 eV in our tests of three dioxides.", "Spin–orbit coupling changes the gap by at most a third, and on average narrows the direct gaps by under a third of the least one, so the bands are taken not to be inverted by it."]}, "run_times": {"relaxation_and_ground_state": ["The learned potential PET-OMat, first guess at the structure, which DFT may not use (11 atoms): 7 s on 4 vCPUs (Intel Xeon).", "r²SCAN+rVV10 single point, 4 runs (11 atoms, spin-polarised): from 2.4 min (36 k-points, light settings) to 5.9 min (48 k-points, light settings) on 4 vCPUs (Intel Xeon), summing to 17 min.", "r²SCAN+rVV10 single point, 12 runs (spin-polarised): from 70 s (22 atoms, 18 k-points, light settings) to 4.9 min (22 atoms, 24 k-points, light settings) on 16 vCPUs (Intel Xeon), summing to 31 min.", "r²SCAN+rVV10 relaxation, 4 runs (spin-polarised): from 4.0 min (11 atoms, 60 k-points, 2 steps) to 14 min (11 atoms, 48 k-points, 10 steps) on 16 vCPUs (Intel Xeon), summing to 30 min.", "r²SCAN+rVV10 single point with band energies, 3 runs (11 atoms, spin-polarised): from 2.0 min (36 k-points, bands at 14 k-points) to 4.6 min (150 k-points, bands at 44 k-points) on 16 vCPUs (Intel Xeon), summing to 10 min.", "r²SCAN+rVV10+SOC single point with band energies, 2 runs (11 atoms, 36 k-points): 9.9 min (bands at 14 k-points) and 25 min (with a search for the band edges over many further k-points) on 16 vCPUs (Intel Xeon).", "Together these used 29 vCPU-hours."]}}